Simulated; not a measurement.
{"formula": "La6CoIr2Pd", "space_group": "R3", "property": "Bader charges", "method": {"name": "r²SCAN, with Bader's analysis of the density", "program": "our DFT code", "known_error": "In our tests on over 100 crystals, our DFT code's and VASP's mean charges of an element differed by 0.01 e in the median, and by about 0.3 e at most, in perchlorates, where our DFT code's match a calculation with all the electrons."}, "notes": ["A Bader charge is not an oxidation state: in a salt it's usually smaller, and in an alloy it also counts how the atoms share the space.", "Our own script averages the atoms' charges, and gives any maximum of the density on a bond between two like atoms of a non-metal or metalloid to those atoms.", "Electrons between the atoms, as in an electride, count as an atom's unless the density has a maximum there.", "The values leave out spin–orbit coupling.", "The remaining notes are on the crystal's structure and ground state.", "r²SCAN puts the magnetic metals Cr, Fe and Co too low in energy beside many of their compounds, so one that has been made can seem unstable, most of all where that element is among its competing phases."], "structure": {"cell": {"a": 7.192, "c": 19.815}, "sites": [["La", "9b", 0.0036, 0.6557, 0], ["La", "9b", 0.0159, 0.3396, 0.1616], ["Co", "3a", 0, 0, 0.4081], ["Ir", "3a", 0, 0, 0.2467], ["Ir", "3a", 0, 0, 0.7535], ["Pd", "3a", 0, 0, 0.9108]], "relaxed_in": "r²SCAN", "starting_structure": "a calculated one from the Alexandria database"}, "values": {"mean_charges_e": {"La": 1.14, "Co": -1.48, "Ir": -1.96, "Pd": -1.45}, "mean_basin_volumes_Å3": {"La": 28.3, "Co": 25.8, "Ir": 34.1, "Pd": 31.9}}, "ground_state": {"method": "r²SCAN", "program": "our DFT code", "energy_above_hull_meV_per_atom": 89, "magnetic_order": "none"}, "run_times": {"this_property": ["Our DFT code, r²SCAN single point with Bader charges (10 atoms, 7×7×7 k-mesh): 24 s on 16 vCPUs (AMD EPYC)."]}}